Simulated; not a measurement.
{"material": "amorphous Ga₁₃Se₈₇", "nominal_atomic_percent": {"Ga": 13.0, "Se": 87.0}, "how_its_cells_were_made": "A learned potential (a NEP) cooled 6 melts of about 100 atoms (starting temperature 1200 K) at 0.7 K/ps, under 0.3 GPa, and another, PET-MAD, annealed them. VASP, in r²SCAN+rVV10 without spin, then relaxed each glass's atoms and volume at 0 K. The melts were cooled under a load, which was chosen to bring six trial glasses near their measured densities. So fast a quench leaves more disorder than a real glass has, and the composition may really crystallise or unmix.", "cell": "Number 2 of 6. One cell's values scatter about the glass's.", "atoms_in_the_cell": {"Ga": 12, "Se": 85}, "structure": {"method": "A learned potential's quench, last relaxed in r²SCAN+rVV10 by our DFT code.", "cubic_cell_side_angstrom": 14.148, "positions_angstrom": {"Ga": [[11.95, 13.58, 0.36], [11.91, 1.55, 2.7], [10.98, 10.4, 1.73], [13.37, 9.14, 8.42], [8.8, 13.61, 2.39], [12.56, 8.81, 11.99], [12.52, 9.72, 4.87], [11.75, 5.68, 9.89], [11.86, 12.98, 4.3], [11.65, 6.89, 6.08], [11.17, 5.76, 13.51], [13.69, 4.95, 3.71]], "Se": [[13.49, 7.4, 10.18], [10.3, 8.65, 5.09], [6.8, 13.07, 11.83], [3.01, 1.11, 6.44], [13.86, 10.79, 12.11], [2.69, 13.97, 12.86], [6.7, 9.08, 3.9], [7.75, 10.67, 7.01], [2.06, 2.24, 2.74], [5.02, 13.97, 6.73], [10.04, 5.31, 11.48], [3.41, 8.97, 5.79], [6.24, 13.81, 13.97], [3.69, 12.72, 9.88], [13.11, 3.79, 9.28], [4.85, 7.58, 4.68], [5.69, 5.4, 7.2], [0.71, 6.88, 3.07], [6.06, 6.38, 1.62], [3.83, 12.14, 1.83], [1.26, 3.35, 4.82], [1.99, 9.9, 4.14], [0.31, 4.77, 7.69], [7.26, 12.24, 1.24], [9.2, 4.57, 7.13], [13.0, 3.99, 13.46], [5.5, 8.58, 0.89], [10.26, 6.53, 8.08], [9.91, 11.82, 3.56], [6.47, 7.4, 9.96], [11.74, 2.39, 12.35], [2.04, 12.38, 0.25], [6.46, 2.6, 11.65], [8.03, 0.92, 4.14], [13.4, 3.31, 1.92], [8.83, 12.71, 6.94], [2.68, 12.13, 3.84], [11.1, 11.53, 13.78], [4.46, 8.33, 9.07], [7.26, 8.51, 11.88], [13.75, 8.03, 6.28], [13.09, 0.5, 12.64], [13.12, 9.87, 2.6], [13.12, 1.3, 6.45], [12.86, 11.76, 6.07], [2.56, 7.33, 9.93], [9.78, 5.07, 1.22], [7.65, 5.57, 5.78], [9.17, 8.82, 1.58], [8.66, 10.28, 11.32], [7.46, 3.58, 9.82], [11.07, 1.16, 5.02], [7.39, 2.65, 2.62], [2.15, 2.02, 13.64], [1.58, 10.06, 10.83], [2.51, 4.97, 8.83], [10.08, 7.2, 3.02], [11.73, 4.82, 4.97], [7.79, 14.08, 8.56], [10.83, 1.66, 9.38], [11.23, 10.24, 8.63], [12.39, 7.7, 14.01], [2.57, 5.77, 2.19], [4.1, 1.47, 3.54], [3.23, 1.72, 10.05], [1.95, 8.08, 13.72], [12.22, 0.09, 8.17], [10.49, 8.95, 10.52], [4.16, 12.04, 7.66], [13.32, 13.7, 2.46], [1.92, 5.77, 14.07], [1.02, 10.69, 8.63], [5.52, 3.4, 3.81], [7.57, 5.21, 0.24], [10.17, 1.04, 1.07], [6.32, 10.97, 5.11], [2.13, 3.66, 10.78], [4.27, 2.93, 0.18], [3.01, 4.7, 5.45], [9.44, 14.15, 10.24], [5.07, 4.31, 12.66], [5.98, 3.23, 7.96], [5.16, 11.48, 11.23], [1.82, 0.72, 8.42], [4.2, 8.38, 13.09]]}}, "density": {"method": "The volume that VASP's r²SCAN+rVV10 gave after the learned potential's quench.", "known_error": "It was about 4% under the measured density in 32 chalcogenide glasses and films.", "g_per_cm3": 4.43}, "thermal_conductivity": {"method": "Calculated by the harmonic theory of Allen and Feldman, in r²SCAN+rVV10 without spin, by our plane-wave PAW DFT code. That relaxed the cell's atoms again at its volume, to 0.003 eV/Å, and found its force constants by perturbation theory, at 420 eV and Γ. They were interpolated to 4×4×4 wavevectors. The long-ranged forces of the Born charges are left out in this cell, where the filled and empty levels at that k-point, which may be a defect's, lie within 0.5 eV, and the levels there are smeared by 0.05 eV. A mode's diffusivity sums its couplings to the others by the heat flux, and we gave that sum's delta function a Gaussian's standard deviation of 0.38 meV, which is four spacings of the lower half of the modes. The modes have Bose–Einstein statistics, and the structure is frozen at every temperature. Anharmonicity, the long free paths of sound waves, any electrons' heat and a film's interfaces are left out.", "known_error": "It usually reads low, and it failed its check on changes. For about 35 chalcogenide glasses and films at room temperature, it gave a median of about 0.75 of the measured value, and 0.6 to 1.15 for eight in ten. Most bulk selenides read about 0.7, as did Ge₂Sb₂Te₅, the best-measured film, while one laboratory's films and two Te-rich glasses mostly read high. It followed the changes among bulk Ge–Ga–Se glasses, but among like tellurides it did worse than assuming none. Other temperatures are unchecked, and many such glasses soften or crystallise below 600 K.", "at_300_k_w_per_m_k": 0.156, "along_x_y_and_z_at_300_k_w_per_m_k": [0.155, 0.152, 0.162], "by_temperature_w_per_m_k": {"100 K": 0.143, "150 K": 0.15, "200 K": 0.154, "250 K": 0.155, "300 K": 0.156, "400 K": 0.157, "500 K": 0.158, "600 K": 0.158}}, "run_times": ["r²SCAN+rVV10 relaxation, perturbation theory and Allen–Feldman sums in our DFT code (97 atoms): 3,566 s on 16 vCPUs (AMD EPYC)."]}